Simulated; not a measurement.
{"series": "Hf0.5Zr0.5O2 with n Al on cation sites and n F on anion sites, in a cell of 32 formula units, stress-free", "what_changes": "the number n", "about": "These values are gathered from the members' own records, and the series may have further members that aren't given here. A pair of members is compared in the methods that have both. The methods disagree on it if two put it in opposite orders, each by more than any stated margin, and it's otherwise too close to tell if one is within that margin. Signs are counted likewise. A percentage is null where the mean size is within the margin. Agreement between methods doesn't show that they're right.", "quantities": [{"quantity": "the monoclinic (P2₁/c) phase's energy over the polar phase's, in meV per formula unit", "methods_and_checks": ["DFT, from structures that the learned potential PET-MAD proposed. Each semilocal functional has its own relaxations, and any other method is a single point on those of r²SCAN+rVV10. The nearest checks against measurements follow, for r²SCAN+rVV10. The tetragonal phase's energy over the monoclinic's at 0 K, against the heats of that change in hot HfO2 and ZrO2: 28% too high on 2 values (mark 30%); the change is 98% off. This missed our marks. Whether the dopants with which one lab found a high remanent polarisation (Y, La, Sr, Ba, Nd, Sm and Er) favour polar over monoclinic HfO2, at 6.25%, more than those with a low one (Al, Ga, In, Mg, Co and Ni): 42 of 42 pairs go the right way. This met our marks. The order within either group wasn't tested. Which way HfO2's phases move with more Y, Sr, Ba, Mg or Ce, against experiment: 5 of 6 go the right way. This met our marks. The wrong one is Mg's."], "members": [{"member": "n = 0 (Hf16Zr16O64)", "r²SCAN+rVV10": -38.9, "r²SCAN": -55.7, "PBEsol": -56.4, "LDA": -44.2, "HSE06": -65.6}, {"member": "n = 1 (Zr16Hf15AlO63F)", "r²SCAN+rVV10": -36.7, "r²SCAN": -53.3, "PBEsol": -54.5, "LDA": -42.6, "HSE06": -64.6}, {"member": "n = 2 (Hf15Zr15Al2O62F2)", "r²SCAN+rVV10": -37.7, "r²SCAN": -53.4, "PBEsol": -54.7, "LDA": -43.6, "HSE06": -65.5}, {"member": "n = 4 (Hf14Zr14Al4O60F4)", "note": "Its own record lists a doubt. Of two searches for the stress-free polar phase, before any neutral vacancy was added, the less distorted cell was kept, which lay 17% of the way to another phase or variant. The other, at 40%, was 10 meV per formula unit lower in r²SCAN+rVV10.", "r²SCAN+rVV10": -44.1, "r²SCAN": -57.4, "PBEsol": -56.3, "LDA": -47.1, "HSE06": -69.3}], "agreement": {"margin": 2.0, "all methods": {"on_each_member's_sign": {"agree": 4, "disagree": 0}, "on_each_pair's_order": {"agree": 0, "disagree": 0, "too_close_to_tell": 6}}, "r²SCAN against r²SCAN+rVV10": {"on_each_member's_sign": {"agree": 4, "disagree": 0}, "on_each_pair's_order": {"agree": 3, "disagree": 0, "too_close_to_tell": 3}, "mean_difference": -15.6, "mean_absolute_difference_as_percent_of_the_mean_size": 39.6, "mean_absolute_difference_in_changes_between_members_as_percent_of_their_mean_size": 48.7}, "PBEsol against r²SCAN+rVV10": {"on_each_member's_sign": {"agree": 4, "disagree": 0}, "on_each_pair's_order": {"agree": 0, "disagree": 0, "too_close_to_tell": 6}, "mean_difference": -16.1, "mean_absolute_difference_as_percent_of_the_mean_size": 41.0, "mean_absolute_difference_in_changes_between_members_as_percent_of_their_mean_size": 73.9}, "LDA against r²SCAN+rVV10": {"on_each_member's_sign": {"agree": 4, "disagree": 0}, "on_each_pair's_order": {"agree": 3, "disagree": 0, "too_close_to_tell": 3}, "mean_difference": -5.03, "mean_absolute_difference_as_percent_of_the_mean_size": 12.8, "mean_absolute_difference_in_changes_between_members_as_percent_of_their_mean_size": 39.7}, "HSE06 against r²SCAN+rVV10": {"on_each_member's_sign": {"agree": 4, "disagree": 0}, "on_each_pair's_order": {"agree": 3, "disagree": 0, "too_close_to_tell": 3}, "mean_difference": -26.9, "mean_absolute_difference_as_percent_of_the_mean_size": 68.4, "mean_absolute_difference_in_changes_between_members_as_percent_of_their_mean_size": 39.3}}}, {"quantity": "the tetragonal (P4₂/nmc) phase's energy over the polar phase's, in meV per formula unit", "methods_and_checks": ["DFT, from structures that the learned potential PET-MAD proposed. Each semilocal functional has its own relaxations, and any other method is a single point on those of r²SCAN+rVV10. The nearest checks against measurements follow, for r²SCAN+rVV10. The tetragonal phase's energy over the monoclinic's at 0 K, against the heats of that change in hot HfO2 and ZrO2: 28% too high on 2 values (mark 30%); the change is 98% off. This missed our marks. Whether the dopants with which one lab found a high remanent polarisation (Y, La, Sr, Ba, Nd, Sm and Er) favour polar over monoclinic HfO2, at 6.25%, more than those with a low one (Al, Ga, In, Mg, Co and Ni): 42 of 42 pairs go the right way. This met our marks. The order within either group wasn't tested. Which way HfO2's phases move with more Y, Sr, Ba, Mg or Ce, against experiment: 5 of 6 go the right way. This met our marks. The wrong one is Mg's."], "members": [{"member": "n = 0 (Hf16Zr16O64)", "r²SCAN+rVV10": 53.9, "r²SCAN": 56.4, "PBEsol": 50.5, "LDA": 39.2, "HSE06": 54.2}, {"member": "n = 1 (Zr16Hf15AlO63F)", "note": "Its own record lists a doubt. Of the Hf and Zr that could have eight bonds in the tetragonal cell, fewer keep them in r²SCAN (55%) than in r²SCAN+rVV10 (100%). So that cell has distorted there, and part of the difference between the functionals is one of structure.", "r²SCAN+rVV10": 39.1, "PBEsol": 38.0, "LDA": 26.2, "HSE06": 40.1}, {"member": "n = 2 (Hf15Zr15Al2O62F2)", "note": "Its own record lists a doubt. Of the Hf and Zr that could have eight bonds in the tetragonal cell, fewer keep them in r²SCAN (47%) than in r²SCAN+rVV10 (80%). So that cell has distorted there, and part of the difference between the functionals is one of structure.", "r²SCAN+rVV10": 22.9, "PBEsol": 22.4, "LDA": 13.1, "HSE06": 23.2}, {"member": "n = 4 (Hf14Zr14Al4O60F4)", "note": "Its own record lists a doubt. Of two searches for the stress-free polar phase, before any neutral vacancy was added, the less distorted cell was kept, which lay 17% of the way to another phase or variant. The other, at 40%, was 10 meV per formula unit lower in r²SCAN+rVV10. The cell that is listed as tetragonal is so only on average. It has distorted with the cell's own period, and only 54% of the Hf and Zr that could have eight bonds keep them. An undistorted tetragonal phase would lie higher.", "r²SCAN+rVV10": -23.1, "r²SCAN": -22.0, "PBEsol": -20.8, "LDA": -28.7, "HSE06": -22.2}]}, {"quantity": "the polar phase's gap, in eV", "methods_and_checks": ["DFT, from structures that the learned potential PET-MAD proposed. Each semilocal functional has its own relaxations, and any other method is a single point on those of r²SCAN+rVV10. The gap counts a defect's level. The nearest checks against measurements follow. The HSE06 gap, against a film of Hf0.5Zr0.5O2: 6% too high on 1 value (mark 10%). This met our marks."], "members": [{"member": "n = 0 (Hf16Zr16O64)", "r²SCAN+rVV10": 4.58, "r²SCAN": 4.58, "PBEsol": 4.03, "LDA": 4.05, "HSE06": 5.72}, {"member": "n = 1 (Zr16Hf15AlO63F)", "r²SCAN+rVV10": 4.6, "r²SCAN": 4.6, "PBEsol": 4.06, "LDA": 4.07, "HSE06": 5.74}, {"member": "n = 2 (Hf15Zr15Al2O62F2)", "r²SCAN+rVV10": 4.61, "r²SCAN": 4.62, "PBEsol": 4.07, "LDA": 4.08, "HSE06": 5.75}, {"member": "n = 4 (Hf14Zr14Al4O60F4)", "note": "Its own record lists a doubt. Of two searches for the stress-free polar phase, before any neutral vacancy was added, the less distorted cell was kept, which lay 17% of the way to another phase or variant. The other, at 40%, was 10 meV per formula unit lower in r²SCAN+rVV10.", "r²SCAN+rVV10": 4.53, "r²SCAN": 4.56, "PBEsol": 4.0, "LDA": 3.99, "HSE06": 5.66}], "agreement": {"margin": 0.03, "all methods": {"on_each_member's_sign": {"agree": 4, "disagree": 0}, "on_each_pair's_order": {"agree": 2, "disagree": 0, "too_close_to_tell": 4}}, "r²SCAN against r²SCAN+rVV10": {"on_each_member's_sign": {"agree": 4, "disagree": 0}, "on_each_pair's_order": {"agree": 2, "disagree": 0, "too_close_to_tell": 4}, "mean_difference": 0.01, "mean_absolute_difference_as_percent_of_the_mean_size": 0.2, "mean_absolute_difference_in_changes_between_members_as_percent_of_their_mean_size": 38.5}, "PBEsol against r²SCAN+rVV10": {"on_each_member's_sign": {"agree": 4, "disagree": 0}, "on_each_pair's_order": {"agree": 2, "disagree": 0, "too_close_to_tell": 4}, "mean_difference": -0.54, "mean_absolute_difference_as_percent_of_the_mean_size": 11.8, "mean_absolute_difference_in_changes_between_members_as_percent_of_their_mean_size": 23.1}, "LDA against r²SCAN+rVV10": {"on_each_member's_sign": {"agree": 4, "disagree": 0}, "on_each_pair's_order": {"agree": 3, "disagree": 0, "too_close_to_tell": 3}, "mean_difference": -0.532, "mean_absolute_difference_as_percent_of_the_mean_size": 11.6, "mean_absolute_difference_in_changes_between_members_as_percent_of_their_mean_size": 11.5}, "HSE06 against r²SCAN+rVV10": {"on_each_member's_sign": {"agree": 4, "disagree": 0}, "on_each_pair's_order": {"agree": 3, "disagree": 0, "too_close_to_tell": 3}, "mean_difference": 1.14, "mean_absolute_difference_as_percent_of_the_mean_size": 24.8, "mean_absolute_difference_in_changes_between_members_as_percent_of_their_mean_size": 11.5}}}, {"quantity": "the barrier to uniform reversal by the tetragonal structure, in meV per formula unit", "methods_and_checks": ["DFT, from structures that the learned potential PET-MAD proposed. Each semilocal functional has its own relaxations, and any other method is a single point on those of r²SCAN+rVV10. A barrier is its top over the starting state, so it leaves out the larger climb from any lower structure on the way. Barriers have no measured values. The nearest checks against measurements follow, for r²SCAN+rVV10. The steepest slope of a uniform reversal's energy against its polarisation, on the route where it's least, against the coercive fields along c of (111) HfO2 films with Ce, Y or Zr: 7.7 times as large on 5 values (mark 50%). This missed our marks. Films switch by nuclei and moving walls."], "members": [{"member": "n = 0 (Hf16Zr16O64)", "r²SCAN+rVV10": 62.2, "r²SCAN": 61.1, "PBEsol": 59.2, "LDA": 56.9, "HSE06": 59.4}, {"member": "n = 1 (Zr16Hf15AlO63F)", "note": "Its own record lists a doubt. In r²SCAN the band by the tetragonal structure settled on another way than in r²SCAN+rVV10, so its top (54.7 meV per formula unit) isn't counted as this route's barrier.", "r²SCAN+rVV10": 52.3, "PBEsol": 50.8, "LDA": 49.3, "HSE06": 49.3}, {"member": "n = 2 (Hf15Zr15Al2O62F2)", "r²SCAN+rVV10": 58.8, "r²SCAN": 56.6, "PBEsol": 56.5, "LDA": 56.1, "HSE06": 56.3}, {"member": "n = 4 (Hf14Zr14Al4O60F4)", "note": "Its own record lists a doubt. Of two searches for the stress-free polar phase, before any neutral vacancy was added, the less distorted cell was kept, which lay 17% of the way to another phase or variant. The other, at 40%, was 10 meV per formula unit lower in r²SCAN+rVV10.", "r²SCAN+rVV10": 52.3, "r²SCAN": 46.6, "PBEsol": 48.8, "LDA": 52.9, "HSE06": 46.6}], "agreement": {"margin": 2.0, "all methods": {"on_each_member's_sign": {"agree": 4, "disagree": 0}, "on_each_pair's_order": {"agree": 4, "disagree": 1, "too_close_to_tell": 1}}, "PBEsol against r²SCAN+rVV10": {"on_each_member's_sign": {"agree": 4, "disagree": 0}, "on_each_pair's_order": {"agree": 5, "disagree": 0, "too_close_to_tell": 1}, "mean_difference": -2.57, "mean_absolute_difference_as_percent_of_the_mean_size": 4.6, "mean_absolute_difference_in_changes_between_members_as_percent_of_their_mean_size": 18.5}, "LDA against r²SCAN+rVV10": {"on_each_member's_sign": {"agree": 4, "disagree": 0}, "on_each_pair's_order": {"agree": 4, "disagree": 0, "too_close_to_tell": 2}, "mean_difference": -2.6, "mean_absolute_difference_as_percent_of_the_mean_size": 5.1, "mean_absolute_difference_in_changes_between_members_as_percent_of_their_mean_size": 49.7}, "HSE06 against r²SCAN+rVV10": {"on_each_member's_sign": {"agree": 4, "disagree": 0}, "on_each_pair's_order": {"agree": 5, "disagree": 0, "too_close_to_tell": 1}, "mean_difference": -3.5, "mean_absolute_difference_as_percent_of_the_mean_size": 6.2, "mean_absolute_difference_in_changes_between_members_as_percent_of_their_mean_size": 27.1}, "r²SCAN against r²SCAN+rVV10": {"on_each_member's_sign": {"agree": 3, "disagree": 0}, "on_each_pair's_order": {"agree": 3, "disagree": 0}, "mean_difference": -3.0, "mean_absolute_difference_as_percent_of_the_mean_size": 5.2, "mean_absolute_difference_in_changes_between_members_as_percent_of_their_mean_size": 46.5}}}, {"quantity": "the barrier to uniform reversal across the cation planes, in meV per formula unit", "methods_and_checks": ["DFT, from structures that the learned potential PET-MAD proposed. Each semilocal functional has its own relaxations, and any other method is a single point on those of r²SCAN+rVV10. A barrier is its top over the starting state, so it leaves out the larger climb from any lower structure on the way. Barriers have no measured values. The nearest checks against measurements follow, for r²SCAN+rVV10. The steepest slope of a uniform reversal's energy against its polarisation, on the route where it's least, against the coercive fields along c of (111) HfO2 films with Ce, Y or Zr: 7.7 times as large on 5 values (mark 50%). This missed our marks. Films switch by nuclei and moving walls."], "members": [{"member": "n = 0 (Hf16Zr16O64)", "r²SCAN+rVV10": 148.2, "r²SCAN": 161.8, "PBEsol": 152.4, "LDA": 148.3, "HSE06": 181.5}, {"member": "n = 1 (Zr16Hf15AlO63F)", "r²SCAN+rVV10": 141.2, "r²SCAN": 155.3, "PBEsol": 144.1, "LDA": 139.2, "HSE06": 174.0}, {"member": "n = 2 (Hf15Zr15Al2O62F2)", "r²SCAN+rVV10": 138.4, "r²SCAN": 153.4, "PBEsol": 139.3, "LDA": 133.3, "HSE06": 170.0}, {"member": "n = 4 (Hf14Zr14Al4O60F4)", "note": "Its own record lists a doubt. Of two searches for the stress-free polar phase, before any neutral vacancy was added, the less distorted cell was kept, which lay 17% of the way to another phase or variant. The other, at 40%, was 10 meV per formula unit lower in r²SCAN+rVV10.", "r²SCAN+rVV10": 158.8, "r²SCAN": 167.8, "PBEsol": 148.3, "LDA": 146.0, "HSE06": 192.3}], "agreement": {"margin": 2.0, "all methods": {"on_each_member's_sign": {"agree": 4, "disagree": 0}, "on_each_pair's_order": {"agree": 4, "disagree": 1, "too_close_to_tell": 1}}, "r²SCAN against r²SCAN+rVV10": {"on_each_member's_sign": {"agree": 4, "disagree": 0}, "on_each_pair's_order": {"agree": 5, "disagree": 0, "too_close_to_tell": 1}, "mean_difference": 12.9, "mean_absolute_difference_as_percent_of_the_mean_size": 8.8, "mean_absolute_difference_in_changes_between_members_as_percent_of_their_mean_size": 27.1}, "PBEsol against r²SCAN+rVV10": {"on_each_member's_sign": {"agree": 4, "disagree": 0}, "on_each_pair's_order": {"agree": 5, "disagree": 1}, "mean_difference": -0.625, "mean_absolute_difference_as_percent_of_the_mean_size": 3.2, "mean_absolute_difference_in_changes_between_members_as_percent_of_their_mean_size": 67.6}, "LDA against r²SCAN+rVV10": {"on_each_member's_sign": {"agree": 4, "disagree": 0}, "on_each_pair's_order": {"agree": 5, "disagree": 1}, "mean_difference": -4.95, "mean_absolute_difference_as_percent_of_the_mean_size": 3.4, "mean_absolute_difference_in_changes_between_members_as_percent_of_their_mean_size": 61.3}, "HSE06 against r²SCAN+rVV10": {"on_each_member's_sign": {"agree": 4, "disagree": 0}, "on_each_pair's_order": {"agree": 6, "disagree": 0}, "mean_difference": 32.8, "mean_absolute_difference_as_percent_of_the_mean_size": 22.4, "mean_absolute_difference_in_changes_between_members_as_percent_of_their_mean_size": 9.1}}}, {"quantity": "the barrier on the lowest free path found, in meV per formula unit", "methods_and_checks": ["DFT, from structures that the learned potential PET-MAD proposed. Each semilocal functional has its own relaxations, and any other method is a single point on those of r²SCAN+rVV10. A barrier is its top over the starting state, so it leaves out the larger climb from any lower structure on the way. On a free path the rows of atoms needn't reverse in step, so its barrier depends on the cell's size. The main method is r²SCAN+rVV10. The other methods have only the saddle that is highest in the main one. Barriers have no measured values. The nearest checks against measurements follow, for r²SCAN+rVV10. The steepest slope of a uniform reversal's energy against its polarisation, on the route where it's least, against the coercive fields along c of (111) HfO2 films with Ce, Y or Zr: 7.7 times as large on 5 values (mark 50%). This missed our marks. Films switch by nuclei and moving walls."], "members": [{"member": "n = 0 (Hf16Zr16O64)", "r²SCAN+rVV10": 56.8, "r²SCAN": 61.4, "PBEsol": 56.3, "LDA": 55.9}, {"member": "n = 1 (Zr16Hf15AlO63F)", "r²SCAN+rVV10": 46.4, "r²SCAN": 45.4, "PBEsol": 45.4, "LDA": 42.0, "HSE06": 44.5}, {"member": "n = 2 (Hf15Zr15Al2O62F2)", "r²SCAN": 44.2, "PBEsol": 44.7, "LDA": 43.2}, {"member": "n = 4 (Hf14Zr14Al4O60F4)", "note": "Not every route had a reversed state to search towards. Its own record lists a doubt. Of two searches for the stress-free polar phase, before any neutral vacancy was added, the less distorted cell was kept, which lay 17% of the way to another phase or variant. The other, at 40%, was 10 meV per formula unit lower in r²SCAN+rVV10.", "r²SCAN+rVV10": 40.9, "r²SCAN": 38.8, "PBEsol": 37.9, "LDA": 37.5, "HSE06": 39.1}]}, {"quantity": "the polarisation that reverses by the tetragonal structure, in μC/cm²", "methods_and_checks": ["DFT, from structures that the learned potential PET-MAD proposed. Each semilocal functional has its own relaxations, and any other method is a single point on those of r²SCAN+rVV10. The nearest checks against measurements follow, for r²SCAN+rVV10. The polarisation by the tetragonal route, against spontaneous ones inferred from Y-doped HfO2 films: 12% off on 3 values (mark 20%). This met our marks. That polarisation, against √3 times the remanent one of (111) HfO2 films with Ce, Y or Zr: 2.1 times as large on 5 values (mark 20%); the changes are 46% off; 2 of 2 go the right way. This missed our marks. A remanent value counts only the part of a film that is polar and switches."], "members": [{"member": "n = 0 (Hf16Zr16O64)", "r²SCAN+rVV10": 53.8, "r²SCAN": 52.0, "PBEsol": 54.5, "LDA": 56.7}, {"member": "n = 1 (Zr16Hf15AlO63F)", "r²SCAN+rVV10": 49.9, "r²SCAN": 47.8, "PBEsol": 50.8, "LDA": 53.4}, {"member": "n = 2 (Hf15Zr15Al2O62F2)", "r²SCAN+rVV10": 47.5, "r²SCAN": 45.1, "PBEsol": 48.4, "LDA": 51.2}, {"member": "n = 4 (Hf14Zr14Al4O60F4)", "note": "Its own record lists a doubt. Of two searches for the stress-free polar phase, before any neutral vacancy was added, the less distorted cell was kept, which lay 17% of the way to another phase or variant. The other, at 40%, was 10 meV per formula unit lower in r²SCAN+rVV10.", "r²SCAN+rVV10": 36.4, "r²SCAN": 31.2, "PBEsol": 37.7, "LDA": 41.7}], "agreement": {"margin": 0.3, "all methods": {"on_each_member's_sign": {"agree": 4, "disagree": 0}, "on_each_pair's_order": {"agree": 6, "disagree": 0}}, "r²SCAN against r²SCAN+rVV10": {"on_each_member's_sign": {"agree": 4, "disagree": 0}, "on_each_pair's_order": {"agree": 6, "disagree": 0}, "mean_difference": -2.87, "mean_absolute_difference_as_percent_of_the_mean_size": 6.1, "mean_absolute_difference_in_changes_between_members_as_percent_of_their_mean_size": 19.2}, "PBEsol against r²SCAN+rVV10": {"on_each_member's_sign": {"agree": 4, "disagree": 0}, "on_each_pair's_order": {"agree": 6, "disagree": 0}, "mean_difference": 0.95, "mean_absolute_difference_as_percent_of_the_mean_size": 2.0, "mean_absolute_difference_in_changes_between_members_as_percent_of_their_mean_size": 3.3}, "LDA against r²SCAN+rVV10": {"on_each_member's_sign": {"agree": 4, "disagree": 0}, "on_each_pair's_order": {"agree": 6, "disagree": 0}, "mean_difference": 3.85, "mean_absolute_difference_as_percent_of_the_mean_size": 8.2, "mean_absolute_difference_in_changes_between_members_as_percent_of_their_mean_size": 13.6}}}, {"quantity": "the polarisation that reverses across the cation planes, in μC/cm²", "methods_and_checks": ["DFT, from structures that the learned potential PET-MAD proposed. Each semilocal functional has its own relaxations, and any other method is a single point on those of r²SCAN+rVV10. The nearest checks against measurements follow, for r²SCAN+rVV10. The polarisation by the tetragonal route, against spontaneous ones inferred from Y-doped HfO2 films: 12% off on 3 values (mark 20%). This met our marks. That polarisation, against √3 times the remanent one of (111) HfO2 films with Ce, Y or Zr: 2.1 times as large on 5 values (mark 20%); the changes are 46% off; 2 of 2 go the right way. This missed our marks. A remanent value counts only the part of a film that is polar and switches."], "members": [{"member": "n = 0 (Hf16Zr16O64)", "r²SCAN+rVV10": 67.3, "r²SCAN": 68.5, "PBEsol": 67.0, "LDA": 66.7}, {"member": "n = 1 (Zr16Hf15AlO63F)", "r²SCAN+rVV10": 69.4, "r²SCAN": 70.8, "PBEsol": 69.0, "LDA": 68.5}, {"member": "n = 2 (Hf15Zr15Al2O62F2)", "r²SCAN+rVV10": 71.8, "r²SCAN": 73.4, "PBEsol": 71.2, "LDA": 70.5}, {"member": "n = 4 (Hf14Zr14Al4O60F4)", "note": "Its own record lists a doubt. Of two searches for the stress-free polar phase, before any neutral vacancy was added, the less distorted cell was kept, which lay 17% of the way to another phase or variant. The other, at 40%, was 10 meV per formula unit lower in r²SCAN+rVV10.", "r²SCAN+rVV10": 80.9, "r²SCAN": 83.3, "PBEsol": 79.5, "LDA": 77.8}], "agreement": {"margin": 0.3, "all methods": {"on_each_member's_sign": {"agree": 4, "disagree": 0}, "on_each_pair's_order": {"agree": 6, "disagree": 0}}, "r²SCAN against r²SCAN+rVV10": {"on_each_member's_sign": {"agree": 4, "disagree": 0}, "on_each_pair's_order": {"agree": 6, "disagree": 0}, "mean_difference": 1.65, "mean_absolute_difference_as_percent_of_the_mean_size": 2.3, "mean_absolute_difference_in_changes_between_members_as_percent_of_their_mean_size": 8.8}, "PBEsol against r²SCAN+rVV10": {"on_each_member's_sign": {"agree": 4, "disagree": 0}, "on_each_pair's_order": {"agree": 6, "disagree": 0}, "mean_difference": -0.675, "mean_absolute_difference_as_percent_of_the_mean_size": 0.9, "mean_absolute_difference_in_changes_between_members_as_percent_of_their_mean_size": 8.1}, "LDA against r²SCAN+rVV10": {"on_each_member's_sign": {"agree": 4, "disagree": 0}, "on_each_pair's_order": {"agree": 6, "disagree": 0}, "mean_difference": -1.48, "mean_absolute_difference_as_percent_of_the_mean_size": 2.0, "mean_absolute_difference_in_changes_between_members_as_percent_of_their_mean_size": 18.3}}}]}